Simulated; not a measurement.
{"formula": "CaPtGe3", "space_group": "I4mm", "property": "electric field gradients and quadrupole couplings", "method": {"name": "r²SCAN", "program": "dft", "known_error": "These runs use's own PAW data, which differ from the ground state's."}, "notes": ["The gradients are for atoms at rest. Vzz is the tensor's principal value of largest size. A coupling is the size of eQVzz/h, for the isotope's tabulated quadrupole moment Q (Stone, IAEA, INDC(NDS)-0833, 2021). A site's number counts its element's sites in the structure's order.", "Spin–orbit coupling is left out, which can move the gradients at and beside Pt. In our tests it moved some heavy elements' by next to nothing, and Bi's in Bi₂Se₃ by over half.", "We haven't compared a gradient at Pt with measurement, so the known error doesn't cover it."], "caution": "Some of these results are doubtful; see the notes after them.", "structure": {"cell": {"a": 4.43, "c": 10.09}, "sites": [["Ca", "2a", 0, 0, 0], ["Pt", "2a", 0, 0, 0.3549], ["Ge", "2a", 0, 0, 0.5952], ["Ge", "4b", 0, 0.5, 0.2419]], "relaxed_in": "r²SCAN", "starting_structure": "a calculated one from the Alexandria database"}, "values": {"sites": {"Ca": {"Vzz_1e21_V_per_m2": 0.77, "asymmetry": 0.0, "isotope": "43Ca", "quadrupole_coupling_size_MHz": 0.755, "highest_NQR_line_MHz": 0.162}, "Pt": {"Vzz_1e21_V_per_m2": -9.42, "asymmetry": 0.0, "Vzz_axis": "along c (towards a neighbouring Ge)"}, "Ge1": {"Vzz_1e21_V_per_m2": -9.79, "asymmetry": 0.0, "isotope": "73Ge", "quadrupole_coupling_size_MHz": 46.4, "highest_NQR_line_MHz": 7.73}, "Ge2": {"Vzz_1e21_V_per_m2": 11.9, "asymmetry": 0.21, "isotope": "73Ge", "quadrupole_coupling_size_MHz": 56.4, "highest_NQR_line_MHz": 9.37}}}, "ground_state": {"method": "r²SCAN", "program": "dft", "energy_above_hull_meV_per_atom": 38, "magnetic_order": "none"}, "notes_on_the_results": {"notes": ["By Löwdin's projections in the DFT code, Pt's d orbitals hold 8.96 electrons, and dxy + dx²−y² − (dxz + dyz)/2 − dz² is −0.05, with z along the axis of Vzz. These counts move charge from anions to cations, so they compare only between sites with like neighbours, and to about 0.03 electron. A positive imbalance makes Vzz more positive, but uneven p orbitals, which aren't counted, often outweigh it.", "The gradient at Pt is what is left of large parts that cancel.", "At Ca, Ge1 and Ge2, a coarser mesh of k-points may change the gradient by up to a quarter, or by 0.04 × 10²¹ V/m² where it is small."]}, "run_times": {"this_property": ["r²SCAN single point with electric field gradients (5 atoms, 4,000 k-points): 73 s on 4 vCPUs (Intel Xeon).", "r²SCAN single point with electric field gradients on a coarser k-mesh as a check (5 atoms, 2,025 k-points): 31 s on 4 vCPUs (Intel Xeon).", "r²SCAN single point (5 atoms, 864 k-points): 19 s on 4 vCPUs (AMD EPYC).", "Together these used 8.2 vCPU-minutes."]}}